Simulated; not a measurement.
{"formula": "La4CNF2", "space_group": "P2/m", "property": "orbital make-up of the electronic states", "method": {"name": "r²SCAN, with Löwdin's projections of the states", "program": "our DFT code", "known_error": "In our tests on 61 crystals, our DFT code and VASP agreed within 0.05 eV on a centre and 1 point on a share nine times in ten, but another choice of orbitals often changes a share by 10 to 60% of itself, and typically moves a centre by 0.1 eV, or by 0.3 for an early metal's d and 0.7 for a metal's p."}, "notes": ["Our DFT code projects the states on free atoms' orbitals, made orthogonal by Löwdin's method, and our own script averages over energy, so counts and shares are approximate.", "A shell's centre is the mean energy of the middle 80% of its filled states, over all its element's atoms, and its marks are the means around their 10% and 90% points. Its count includes its share of the bonds, so a formally empty shell has one too.", "What a shell has below the lowest energy that is counted, as in the 2s bands of N, O and F, is left out, so its count can be short.", "Energies are from the Fermi level, and states are counted down to −12 eV. A shell may have gaps between its marks, so its centre is a mean and needn't be a level. Weight in a distant band can pull a mark far out, and the centre too.", "Densities of states are of both spins, and are converged to about 5%, except beside narrow peaks and in dips. Those at the Fermi level are averaged over about 0.1 eV, so beside a steep edge they take in its tail.", "The rest of the states lies in shells that aren't named, such as most elements' outer s, or in no orbital, as between the atoms. Most metals' empty p shells aren't projected on, so their neighbours' counts and shares take in part of that weight.", "The d shell of La is wide enough to take in part of the neighbours' states, so its weight in the filled states and at the Fermi level can be too high.", "The f shell of La is empty in the free atom, so its count is mixed in from other states, and its weight in the filled states and at the Fermi level depends much on the projection."], "structure": {"cell": {"a": 6.444, "b": 3.737, "c": 6.653, "beta": 108.95}, "sites": [["La", "2m", 0.2614, 0, 0.7771], ["La", "2n", 0.2455, 0.5, 0.2264], ["C", "1a", 0, 0, 0], ["N", "1e", 0.5, 0.5, 0], ["F", "1f", 0, 0.5, 0.5], ["F", "1g", 0.5, 0, 0.5]], "relaxed_in": "r²SCAN", "starting_structure": "a calculated one from the Alexandria database"}, "values": {"filled_shells": {"La 5d": {"electrons_per_atom": 1.8, "centre_eV": -2.3, "lower_mark_eV": -7.5, "upper_mark_eV": -0.3}, "La 4f": {"electrons_per_atom": 0.2, "centre_eV": -2.36, "lower_mark_eV": -7.0, "upper_mark_eV": -0.2}, "C 2p": {"electrons_per_atom": 3.0, "centre_eV": -1.92, "lower_mark_eV": -2.4, "upper_mark_eV": -1.6}, "N 2p": {"electrons_per_atom": 3.9, "centre_eV": -3.29, "lower_mark_eV": -3.6, "upper_mark_eV": -2.8}, "F 2p": {"electrons_per_atom": 5.5, "centre_eV": -8.04, "lower_mark_eV": -8.2, "upper_mark_eV": -7.9}}, "states_at_the_fermi_level_per_eV_per_atom": 0.38, "mean_states_per_eV_per_atom_in_ranges_from_the_fermi_level": {"−1.5 to 0 eV": 0.25, "−0.3 to 0 eV": 0.33, "0 to 0.3 eV": 0.36, "0 to 1.5 eV": 0.52}, "shares_at_the_fermi_level_percent": {"La 5d": 79, "La 4f": 13, "C 2p": 2, "F 2p": 2, "N 2p": 1, "the rest": 3}, "states_at_the_fermi_level_per_eV_per_atom_of_its_element": {"La 5d": 0.6, "La 4f": 0.099, "C 2p": 0.057, "N 2p": 0.028, "F 2p": 0.026}}, "ground_state": {"method": "r²SCAN", "program": "our DFT code", "energy_above_hull_meV_per_atom": 38, "magnetic_order": "none"}, "notes_on_the_results": {"notes": ["Within 1.5 eV of the Fermi level the density of states, per eV and atom and averaged over about 0.1 eV, is highest (0.83) at the upper end of that range. Within 1.5 eV of the Fermi level it is lowest (0.11) at −1.40 eV."]}, "run_times": {"this_property": ["Our DFT code, r²SCAN single point with density of states (8 atoms, 360 k-points, 2,178-point k-mesh for the density of states): 27 s on 16 vCPUs (AMD EPYC)."]}}